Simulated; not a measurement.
{"formula": "NaY2PaS6", "space_group": "R3", "property": "effective masses", "method": {"name": "r²SCAN+rVV10 without spin–orbit coupling or phonons, as the bare bands' conductivity masses, averaged over each edge's carriers at 300 K", "program": "The DFT code and BoltzTraP2 26.3.1"}, "notes": ["A carrier's mass is the harmonic mean over directions.", "The distance to the next band is the least at one k-point, among the states within 0.1 eV of the edge.", "A density-of-states mass gives the effective density of states at 300 K, and can lie under the conductivity mass where a band isn't parabolic.", "In reality an actinide's 5f bands are much changed by spin–orbit coupling and by correlation, which are left out, so the figures for any edge that is made of them are only a rough guide.", "Coordinates of k are in the reciprocal axes of the conventional cell.", "The remaining notes are on the crystal's structure and ground state.", "Few compounds of Pa have been made, so a missing competing phase is likelier than usual.", "The gap in r²SCAN+rVV10 is typically 20 to 30% too narrow, by our tests.", "With spin–orbit coupling a gap in r²SCAN+rVV10 is usually too narrow, so it needn't be nearer the real one than the gap without."], "caution": "Some of these results are doubtful; see the notes after them.", "values": {"electron_mass_mₑ": 25, "electron_masses_by_direction_mₑ": {"in the ab plane": 23, "along c": 33}, "electron_density_of_states_mass_mₑ": 20, "effective_density_of_conduction_states_at_300_K_per_cm3": 2.2e+21, "conduction_bottom_at": "zone-boundary point k = (0.5, 0, 0.5)", "distance_to_the_next_conduction_band_eV": 0.16, "hole_mass_mₑ": 4.8, "hole_masses_by_direction_mₑ": {"in the ab plane": 4.3, "along c": 6.1}, "hole_density_of_states_mass_mₑ": 14, "effective_density_of_valence_states_at_300_K_per_cm3": 1.3e+21, "valence_top_at": "zone-boundary point k = (0.5, 0, 0.5)", "distance_to_the_next_valence_band_eV": 0.0}, "structure": {"cell": {"a": 6.895, "c": 18.491}, "sites": [["Na", "3a", 0, 0, 0], ["Y", "3a", 0, 0, 0.2041], ["Y", "3a", 0, 0, 0.7141], ["Pa", "3a", 0, 0, 0.5161], ["S", "9b", 0.0118, 0.3595, 0.778], ["S", "9b", 0.0548, 0.6911, 0.276]], "relaxed_in": "r²SCAN+rVV10", "starting_structure": "a calculated one from the Alexandria database"}, "ground_state": {"method": "r²SCAN+rVV10", "program": "dft", "energy_above_hull_meV_per_atom": 50, "magnetic_order": "none"}, "notes_on_the_results": {"on_the_method": {"known_error": "We have no test on bands as narrow as its electrons' and holes', whose masses depend strongly on the functional, and whose real carriers often hop as small polarons."}}, "run_times": {"this_property": ["r²SCAN+rVV10 single point with band energies, 2 runs (10 atoms, 50 k-points): 11 s (bands at 2 k-points) and 12 s (bands at 40 k-points) on 4 vCPUs (Intel Xeon).", "r²SCAN+rVV10 single point with band energies, 4 runs (10 atoms, 50 k-points): from 19 s (bands at 272 k-points) to 28 s (bands at 320 k-points) on 16 vCPUs (Intel Xeon), summing to 95 s.", "BoltzTraP2, band interpolation and Boltzmann transport (10 atoms, 11 bands, 553 irreducible k-points): 8 s on 4 vCPUs (Intel Xeon).", "Together these used 27 vCPU-minutes."]}}